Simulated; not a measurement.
{"formula": "Na2FeInO4", "space_group": "P2/m", "property": "magnetic ground state among collinear orders", "method": {"name": "r²SCAN+U (U = 2.5 eV on Fe)", "program": "dft", "known_error": "On oxides and halides with a U in our tests, it told rightly whether a magnet has a net moment or is an antiferromagnet in 158 of 184, missed measured ordered moments by 0.3 μB on average, and gave an order to 10 of 11 that really have none. Its competing phases and elements may have used any of our builds. Put on one zero, their energies agreed within 0.13 meV per atom in nine of ten, but about one magnetic run in fifty ended in another state."}, "notes": ["The moments are spins alone, and a site's is that within a sphere whose radius is about 0.4 of its atom's shortest bond.", "A label such as O1 counts that element's sites, in the structure's order.", "In our tests on oxides, the gap in r²SCAN with a U missed measured ones by 0.5 eV on average, and was about as often too wide as too narrow."], "caution": "Some of these results are doubtful; see the notes after them.", "values": {"magnetic_order": "antiferromagnetic", "kind_of_order_is_decided_in_this_method": true, "net_moment_μB_per_formula_unit": 0.0, "site_moments_μB": {"Fe": [4.04, -4.04], "O1": [0.2, -0.2], "O2": [0.09, -0.09]}, "list_of_orders": [{"order": "the ground state's order (spins opposed in none of the Fe–Fe pairs at 3.14 Å, all at 5.45 Å and all at 5.69 Å)", "energy_meV_per_magnetic_atom": -4.9}, {"order": "spins opposed in none of the Fe–Fe pairs at 3.14 Å, all at 5.45 Å and half at 5.69 Å", "energy_meV_per_magnetic_atom": -4.8}, {"order": "spins opposed in none of the Fe–Fe pairs at 3.14 Å, all at 5.45 Å and none at 5.69 Å", "energy_meV_per_magnetic_atom": -4.7}, {"order": "spins opposed in half of the Fe–Fe pairs at 3.14 Å, all at 5.45 Å and all at 5.69 Å", "energy_meV_per_magnetic_atom": -1.9}, {"order": "parallel spins", "energy_meV_per_magnetic_atom": 0}, {"order": "spins opposed in all of the Fe–Fe pairs at 3.14 Å, none at 5.45 Å and none at 5.69 Å", "energy_meV_per_magnetic_atom": 2.6}]}, "structure": {"cell": {"a": 5.449, "b": 3.137, "c": 5.69, "beta": 108.66}, "sites": [["Na", "1a", 0, 0, 0], ["Na", "1e", 0.5, 0.5, 0], ["Fe", "1f", 0, 0.5, 0.5], ["In", "1g", 0.5, 0, 0.5], ["O", "2m", 0.2227, 0, 0.7061], ["O", "2n", 0.2488, 0.5, 0.2898]], "relaxed_in": "r²SCAN+U (U = 2.5 eV on Fe)", "starting_structure": "a calculated one from the Alexandria database"}, "ground_state": {"method": "r²SCAN+U", "program": "dft", "energy_above_hull_meV_per_atom": 26}, "notes_on_the_results": {"notes": ["By their coarse meshes of k-points, the list's energies can be several meV off.", "Spins are parallel out to 3.14 Å, and opposed in all of the Fe–Fe pairs at 5.45 Å and in all at 5.69 Å. The spins form alternating (1 0 −1) layers, 4.5 Å apart.", "This is the lowest state found from 11 collinear starts. The list's distances and energies, per Fe, are from rougher runs with fewer k-points, on the structure relaxed from parallel spins. With the full k-points, and relaxed only where that promised a gain, this state lies 4.9 meV per Fe below parallel spins. Relaxing this order promised next to no gain, so its structure is the one to which the parallel start relaxed. In rougher runs, whose k-points may differ, another magnetic order lies only 3.0 meV per Fe above the one that is given, and has a gap in r²SCAN+U that is about 0.4 eV wider. The list leaves out further states, from −1.2 up."]}}